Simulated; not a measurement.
{"formula": "Ca3Ni3(AsO4)4", "space_group": "P2_1/c", "property": "relaxed structure and formation energy", "method": {"name": "r²SCAN+U (U = 2.4 eV on Ni)", "program": "dft", "known_error": "On oxides and halides with a U in our tests, it missed measured formation enthalpies by 0.03 eV per atom and volumes by 1% on average. Its competing phases and elements may have used any of our builds. Put on one zero, their energies agreed within 0.13 meV per atom in nine of ten, but about one magnetic run in fifty ended in another state."}, "notes": ["A learned potential took the relaxation's first steps, and DFT finished it. No distortion of lower symmetry was looked for, except any that an order of spins or orbitals brings, so the crystal may be unstable against one.", "The hull is built from a list of measured and predicted phases of these elements, in the same method. Most of those were relaxed by a learned potential and then loosely by DFT, which in a few left the potential's cell as it was.", "The energies of the metals with a U, and of O₂, F₂ and Cl₂, each have a shift that is fitted to measured formation enthalpies.", "A label such as Ca1 counts that element's sites, in the structure's order.", "The formation energy is relative to fcc Ca, Ni's fitted energy, black As (not its usual form) and O₂'s fitted energy.", "Our list of phases has no other structure of this formula, so none was compared.", "The relaxed crystal is itself among the listed phases, one from the Materials Project.", "Its gap is called direct or indirect in the zone of the magnetic cell, which is twice as large as the crystal's primitive cell and folds its bands.", "In our tests on oxides of divalent Mn or Ni, the gap in r²SCAN with a U was mostly too narrow, by up to 1.8 eV.", "r²SCAN+U can choose the wrong magnetic order, or give one to a crystal that really has none."], "caution": "Some of these results are doubtful; see the notes after them.", "structure": {"cell": {"a": 8.878, "b": 5.052, "c": 16.994, "beta": 115.63}, "sites": [["Ca", "2a", 0, 0, 0], ["Ca", "4e", 0.3071, 0.0297, 0.2712], ["Ni", "2d", 0.5, 0, 0.5], ["Ni", "4e", 0.2043, 0.5311, 0.3771], ["As", "4e", 0.0431, 0.5195, 0.1569], ["As", "4e", 0.4368, 0.5281, 0.596], ["O", "4e", 0.0202, 0.645, 0.6405], ["O", "4e", 0.1029, 0.1347, 0.5891], ["O", "4e", 0.1401, 0.5929, 0.8472], ["O", "4e", 0.1972, 0.0319, 0.7591], ["O", "4e", 0.2604, 0.5894, 0.5056], ["O", "4e", 0.4098, 0.2184, 0.9136], ["O", "4e", 0.4273, 0.6312, 0.6863], ["O", "4e", 0.4878, 0.7164, 0.8981]], "relaxed_in": "r²SCAN+U (U = 2.4 eV on Ni)", "before_relaxation": {"source": "a calculated one from the Materials Project", "space_group": "P2_1/c", "cell": {"a": 9.193, "b": 5.122, "c": 17.231, "beta": 116.42}, "sites": [["Ca", "2a", 0, 0, 0], ["Ca", "4e", 0.3107, 0.0355, 0.2704], ["Ni", "2d", 0.5, 0, 0.5], ["Ni", "4e", 0.1974, 0.5177, 0.3781], ["As", "4e", 0.0393, 0.5097, 0.1588], ["As", "4e", 0.4359, 0.5118, 0.5946], ["O", "4e", 0.023, 0.653, 0.6419], ["O", "4e", 0.1013, 0.1467, 0.5927], ["O", "4e", 0.1442, 0.5998, 0.8482], ["O", "4e", 0.1921, 0.0478, 0.7623], ["O", "4e", 0.2535, 0.5633, 0.506], ["O", "4e", 0.4173, 0.2014, 0.9184], ["O", "4e", 0.4358, 0.6119, 0.6878], ["O", "4e", 0.4917, 0.6953, 0.899]]}}, "values": {"formation_energy_eV_per_atom": -1.974, "energy_above_hull_meV_per_atom": 31, "band_gap_eV": 2.62, "gap_is_direct": false, "least_direct_gap_eV": 2.64, "density_g_per_cm3": 4.12, "volume_Å3_per_atom": 13.22, "magnetic_order": "antiferromagnetic", "kind_of_order_is_decided_in_this_method": true, "net_moment_μB_per_formula_unit": 0.0, "dimensions_of_bonding": 3, "is_polar": false, "nearest_neighbours_Å": {"As–O": 1.66, "Ni–O": 1.95, "Ca–O": 2.28}, "neighbours": {"Ca1": "6 O (2 at 2.31, 2 at 2.32 and 2 at 2.43 Å) [CaO₆ octahedron, angles 75 to 105°]", "Ca2": "8 O at 2.28 to 2.98 Å [1 more O at 3.30 Å]", "Ni1": "4 O (2 at 1.95 and 2 at 2.01 Å) [NiO₄ square, angles 84 to 96°]", "Ni2": "6 O (5 at 1.99 to 2.08 and 1 at 2.70 Å) [1 more O at 3.20 Å]", "As1 and As2": "4 O at 1.66 to 1.73 Å [AsO₄ tetrahedron, angles 102 to 114°]", "O1": "1 As at 1.72 Å, 1 Ni at 2.08 Å (As–O–Ni 119°) and 2 Ca at 2.43 and 2.70 Å", "O2": "1 As at 1.66 Å and 1 Ca at 2.31 Å", "O3 and O5": "1 As at 1.68 to 1.70 Å, 1 Ni at 1.99 to 2.04 Å (As–O–Ni 120 to 131°) and 1 Ca at 2.32 to 2.43 Å", "O4": "1 As at 1.70 Å, 1 Ni at 2.00 Å (As–O–Ni 131°) and 2 Ca at 2.39 and 2.98 Å", "O6": "1 As at 1.73 Å, 2 Ni at 1.95 and 2.08 Å and 1 Ca at 2.53 Å", "O7": "1 As at 1.66 Å and 2 Ca at 2.28 and 2.75 Å", "O8": "1 As at 1.70 Å, 2 Ni at 2.01 and 2.70 Å and 1 Ca at 2.40 Å"}, "shortest_distances_of_other_pairs_Å": {"Ca–As": 3.29, "Ca–Ni": 3.31, "Ni–Ni": 3.48}, "lowest_mixture_of_other_formulas": [{"formula": "Ca2As2O7", "space_group": "P-1", "share_of_atoms": 0.597, "formation_energy_eV_per_atom": -2.371, "structure_is_by_analogy": true}, {"formula": "Ni17O4(AsO6)2(AsO4)4", "space_group": "P2_1/c", "share_of_atoms": 0.373, "formation_energy_eV_per_atom": -1.373, "structure_is_from": "the Materials Project"}, {"formula": "Ca3(AsO4)2", "space_group": "R3", "share_of_atoms": 0.029, "formation_energy_eV_per_atom": -2.587, "structure_is_from": "the Materials Project"}], "energy_above_that_mixture_meV_per_atom": 31}, "notes_on_the_results": {"notes": ["Through its 6 O, Ca1 shares edges with 2 Ni, and corners with 2 Ca (Ca–O–Ca 111°) and 6 As. Through its 8 O, Ca2 shares a face with 1 Ni, edges with 2 Ni and 2 As, and corners with 5 Ca, 1 Ni and 4 As. Through its 4 O, Ni1 shares edges with 2 Ca, and corners with 4 Ni (Ni–O–Ni 94 to 134°) and 4 As. Through its 6 O, Ni2 shares a face with 1 Ca, edges with 2 Ca and 1 As, and corners with 1 Ca, 2 Ni (Ni–O–Ni 94 to 134°) and 4 As. Through its 4 O, As1 shares an edge with 1 Ca, and corners with 4 Ca and 3 Ni. Through its 4 O, As2 shares edges with 1 Ca and 1 Ni, and corners with 3 Ca and 3 Ni.", "Occupations of the d shells' natural orbitals, out of 1 for each spin, with U = 2.4 eV on Ni: Ni1, majority 1.00 × 3, 0.99 × 2 and minority 1.00 × 3, 0.19, 0.05; Ni2, majority 1.00 × 3, 0.99 × 2 and minority 1.00 × 2, 0.99, 0.15, 0.10.", "The electrons with a U may settle in several states, and this is the lowest that a search found in this cell."]}, "run_times": {"relaxation_and_ground_state": ["The learned potential PET-OMat, first guess at the structure, which DFT may not use (52 atoms): 11 s on 4 vCPUs (Intel Xeon).", "r²SCAN+U single point, 26 runs: from 22 s (52 atoms, 12 k-points, light settings) to 5.7 min (104 atoms, 4 k-points, spin-polarised, light settings) on 4 vCPUs, summing to 48 min.", "r²SCAN+U single point, 3 runs (spin-polarised): from 5 s (104 atoms, 8 k-points, light settings) to 6 s (52 atoms, 60 k-points) on one H100 GPU, summing to 16 s.", "r²SCAN+U single point, 8 runs (spin-polarised): from 36 s (104 atoms, 4 k-points, light settings) to 4.3 min (104 atoms, 30 k-points) on 16 vCPUs, summing to 10 min.", "r²SCAN+U search for the lowest filling of the orbitals (52 atoms, 6 k-points, spin-polarised, light settings): 1.9 min on one H100 GPU.", "r²SCAN+U search for the lowest filling of the orbitals (104 atoms, 3 k-points, spin-polarised, light settings): 11 min on 4 vCPUs (AMD EPYC 9R45).", "r²SCAN+U relaxation (52 atoms, 16 k-points, spin-polarised, 7 steps): 3.3 min on 4 vCPUs (Intel Xeon 6975P-C).", "r²SCAN+U single point with band energies, 2 runs (104 atoms, 30 k-points, spin-polarised): 9 s (bands at 15 k-points) and 13 s (bands at 53 k-points) on one H100 GPU.", "r²SCAN+U single point with band energies (104 atoms, 30 k-points, bands at 60 k-points, spin-polarised): 5.0 min on 16 vCPUs (AMD EPYC).", "Together these used 8.2 vCPU-hours and 2.5 min of an H100."]}}